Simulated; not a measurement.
{"formula": "K2VBr4Cl2", "space_group": "C2/m", "property": "effective masses", "method": {"name": "r²SCAN+U+rVV10 without spin–orbit coupling or phonons, as the bare bands' conductivity masses, averaged over each edge's carriers at 300 K", "program": "The DFT code and BoltzTraP2 26.3.1", "known_error": "We have no test on magnets, whose masses depend strongly on the functional and the U."}, "notes": ["A carrier's mass is the harmonic mean over directions.", "The distance to the next band is the least at one k-point, among the states within 0.1 eV of the edge.", "The masses are averaged over magnetic domains.", "The moments are held in their order, which a real crystal may have lost at 300 K. Another order, even of nearly the same energy, can halve or double a heavy mass.", "These masses can depend strongly on the U, and with the same U two codes differed by a quarter in one of our tests. Real carriers in such a crystal may hop as small polarons, which are left out.", "The remaining notes are on the crystal's structure and ground state.", "In our tests on five chlorides and bromides, the gap in r²SCAN with a U was up to 1.5 eV too narrow.", "r²SCAN+U+rVV10 can choose the wrong magnetic order, or give one to a crystal that really has none.", "A U can give moments to a compound with one d electron that really has none, as it does the metal SrVO₃, and VO₂, whose ions really pair."], "caution": "Some of these results are doubtful; see the notes after them.", "values": {"electron_mass_mₑ": 2.9, "electron_masses_by_direction_mₑ": {"at 15° from the normal to the bc plane": 2.4, "across that direction": 3.2}, "electron_density_of_states_mass_mₑ": 3.6, "effective_density_of_conduction_states_at_300_K_per_cm3": 1.7e+20, "distance_to_the_next_conduction_band_of_its_spin_eV": 0.05, "hole_mass_mₑ": 1.3, "hole_masses_by_direction_mₑ": {"along b": 0.79, "along c": 1.0, "normal to the bc plane": 16}, "hole_density_of_states_mass_mₑ": 2.1, "effective_density_of_valence_states_at_300_K_per_cm3": 7.8e+19, "distance_to_the_next_valence_band_of_its_spin_eV": 0.16}, "structure": {"cell": {"a": 11.828, "b": 7.376, "c": 7.457, "beta": 129.54}, "sites": [["K", "4i", 0.249, 0, 0.7729], ["V", "2a", 0, 0, 0], ["Br", "8j", 0.0245, 0.2405, 0.2621], ["Cl", "4i", 0.2448, 0, 0.2089]], "relaxed_in": "r²SCAN+U+rVV10 (U = 1 eV on V)", "starting_structure": "a calculated one, made by putting other elements into a structure from the Materials Project or the Crystallography Open Database and relaxing it with the learned potential PET-OMat"}, "ground_state": {"method": "r²SCAN+U+rVV10", "program": "dft", "energy_above_hull_meV_per_atom": 7, "magnetic_order": "antiferromagnetic", "kind_of_order_is_decided_in_this_method": false}, "notes_on_the_results": {"notes": ["The gap of these bands, 0.86 eV, is well under HSE06's, 1.80, but HSE06 can overstate the gaps of such compounds, so either may be the nearer.", "The magnetic cell is twice as large as the crystal's primitive cell. That folds the bands, so the next band can be the same one, brought from another wavevector.", "The remaining notes are on the crystal's structure and ground state.", "The magnetic order is undecided, since the lowest states are too close to rank with confidence."]}, "run_times": {"this_property": ["r²SCAN+U+rVV10 single point with band energies, 6 runs (18 atoms, 72 k-points, spin-polarised): from 14 s (bands at 51 k-points) to 1.9 min (bands at 320 k-points) on 16 vCPUs, summing to 4.7 min.", "BoltzTraP2, band interpolation and Boltzmann transport (18 atoms, 20 bands, 582 irreducible k-points): 6 s on 4 vCPUs (AMD EPYC).", "Together these used 75 vCPU-minutes."]}}